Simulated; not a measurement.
{"molecule": "ZrCl(NMe2)2", "what": "The cross section and rate for the ionisation of chlorobis(dimethylamido)zirconium by electrons, with its polarisability, in the gas", "formula": "C4H12ClN2Zr", "ligands": {"NMe2": "dimethylamido"}, "about": "Each species is calculated as one molecule in vacuum, in its lowest form found. Molecules are chosen to fill series, and some have never been made.", "series": ["The ions of MCl(NMe2)2, in the gas", "The ions of Zr(NMe2)2X, in the gas", "The ions of ZrClX2, in the gas", "The ions of ZrClₙ(NMe2)2, in the gas", "The ions of ZrCl₃₋ₙ(NMe2)ₙ, in the gas", "The ions of ZrCl(NMe2)ₙ, in the gas"], "method": {"structure": "The lowest form found of the neutral, a doublet, from starts that the learned potential OrbMol-v2 proposed. It was relaxed in ωB97X-D3(BJ), in PySCF.", "cross_section": "The binary-encounter-Bethe (BEB) model of Kim and Rudd (Phys. Rev. A 50, 3954), a formula with no fitted constant, on the binding and kinetic energies of Hartree–Fock orbitals from PySCF 2.15.1. Those are in def2-TZVP. The level with the largest share (99%) of the orbital that ωB97X-D3(BJ)'s ion lacks is moved to ωB97M-V's vertical ionisation energy, as is any that lies above that, and the others keep Hartree–Fock's energies, which are often too deep. The rates depend strongly on those levels, so they're rougher than the peak. It's the total over all the ions that a collision gives, but leaves out excitation followed by autoionisation. Orbitals of like energies are listed together. Atoms beyond Ne have that basis uncontracted, and SBKJC core potentials, after Huo and Kim (Chem. Phys. Lett. 319, 576). Ionisation from those cores is left out.", "on_G₀W₀'s_levels": "The same sum, on ωB97X-D3(BJ)'s orbitals in that basis, with their binding energies from PySCF's G₀W₀ (density-fitted, by analytic continuation), and with no level moved. Each estimates a band of the photoelectron spectrum, without spin–orbit coupling, though beyond about 20 eV a real band often breaks up into satellites. Levels that DFT puts deeper than 40 eV only keep DFT's energies, and are marked so. A level's make-up is Löwdin's, in the free atoms' orbitals. Each spin has levels of its own, which only roughly stand for the ion's multiplets.", "dipole_and_polarisability": "ωB97M-V without its VV10 term, in PySCF, with all electrons in x2c-TZVPPall and diffuse functions. The polarisability is the electronic part alone, from the dipole in small static fields."}, "checks_against_measurements": ["On 1 measured peak cross section of a transition metal's compound, BEB on Hartree–Fock's levels is off by 0.30 Å² (2.0%), but that is too few to judge. BEB on G₀W₀'s levels is off by 9.7%.", "The rates, and the cross sections away from the peak, aren't checked.", "On 23 measured first photoelectron bands of transition metals' compounds (mostly closed shells), G₀W₀ is off by a mean of 0.25 eV (2.6%) and at most 0.7 eV, which passes the limit of 5% that was set beforehand. Their deeper levels aren't checked.", "On 16 measured polarisabilities (of hydrides, halides, three metallocenes and OsO4), ωB97M-V is off by a mean of 0.31 Å³ (3.6%), which passes the limit of 6% that was set beforehand, as do its trends. It had no case like this one, so this counts as unchecked."], "vertical_ionisation_energy_eV": {"ωB97M-V": 6.02, "PBE0-D3(BJ)": 5.98, "r²SCAN-D4": 5.97, "B2GP-PLYP-D3(BJ)": 5.91}, "Hartree–Fock_orbitals_[binding_eV,kinetic_eV,electrons]": [[7.4, 28.0, 1, "moved to the ionisation energy"], [9.3, 38.0, 1], [9.7, 38.8, 2], [10.0, 39.3, 1], [11.6, 29.4, 2], [12.0, 21.9, 2], [12.4, 39.5, 2], [12.9, 36.3, 2], [13.0, 28.2, 2], [14.0, 33.8, 2], [14.3, 33.0, 2], [14.8, 27.4, 4], [16.5, 33.9, 4], [16.9, 26.0, 4], [16.9, 29.7, 2], [17.5, 27.9, 2], [22.5, 40.2, 4], [26.0, 36.7, 4], [28.1, 15.8, 2], [32.0, 47.2, 4], [39.7, 42.0, 1], [41.3, 40.1, 4], [41.7, 39.9, 1], [68.3, 27.6, 2], [306.3, 436.0, 8], [422.7, 601.9, 4]], "BEB_cross_section_Å²": {"8 eV": 0.483, "10 eV": 1.0, "12 eV": 1.9, "15 eV": 4.16, "20 eV": 9.02, "30 eV": 16.0, "50 eV": 21.8, "70 eV": 23.1, "100 eV": 22.4, "200 eV": 17.7, "500 eV": 10.4, "1000 eV": 6.28}, "its_peak": {"eV": 74, "Å²": 23.1}, "BEB_rate_coefficient_for_Maxwellian_electrons_m³_per_s": {"kT = 2 eV": {"value": 1.5e-15, "with_the_methods'_highest_and_lowest_ionisation_energies": [1.5e-15, 1.5e-15]}, "kT = 3 eV": {"value": 7.3e-15, "with_the_methods'_highest_and_lowest_ionisation_energies": [7.3e-15, 7.6e-15]}, "kT = 5 eV": {"value": 3.7e-14, "with_the_methods'_highest_and_lowest_ionisation_energies": [3.7e-14, 3.7e-14]}, "kT = 10 eV": {"value": 1.7e-13, "with_the_methods'_highest_and_lowest_ionisation_energies": [1.7e-13, 1.7e-13]}}, "on_G₀W₀'s_levels": {"G₀W₀_levels_[binding_eV,kinetic_eV,electrons,make-up]": [[6.1, 27.1, 1, "69% Zr 4d, 28% Zr 5s"], [8.6, 40.2, 2, "68% N 2p"], [9.0, 39.4, 2, "59% N 2p"], [10.8, 31.3, 2, "68% Cl 3p"], [11.2, 22.2, 2, "92% Cl 3p"], [11.3, 42.0, 2, "40% N 2p"], [11.8, 36.5, 2, "26% N 2p, 22% Cl 3p"], [11.9, 27.6, 2, "71% Cl 3p"], [13.2, 34.1, 2, "50% C 2p, 31% H 1s"], [13.5, 33.2, 2, "50% C 2p, 33% H 1s"], [14.1, 28.0, 4, "59% C 2p, 38% H 1s"], [15.3, 35.1, 4, "48% C 2p, 29% N 2p"], [15.6, 26.4, 4, "52% C 2p, 25% H 1s"], [15.6, 29.9, 2, "51% C 2p, 25% H 1s"], [16.2, 27.9, 2, "48% C 2p, 23% H 1s"], [20.0, 41.2, 4, "32% H 1s, 22% C 2p"], [23.1, 38.0, 4, "48% C 2s, 31% H 1s"], [23.5, 15.8, 2, "90% Cl 3s"], [27.3, 47.8, 4, "40% N 2s, 27% C 2s"], [35.8, 40.7, 2, "97% Zr 4p"], [36.3, 40.1, 4, "95% Zr 4p"], [60.1, 27.7, 2, "97% Zr 4s", "DFT's"], [280.4, 435.5, 8, "99% C 1s", "DFT's"], [391.8, 601.4, 4, "100% N 1s", "DFT's"]], "BEB_cross_section_Å²": {"8 eV": 0.442, "10 eV": 1.26, "12 eV": 2.55, "15 eV": 5.54, "20 eV": 11.3, "30 eV": 19.2, "50 eV": 25.3, "70 eV": 26.4, "100 eV": 25.4, "200 eV": 19.8, "500 eV": 11.5, "1000 eV": 6.94}, "its_peak": {"eV": 70, "Å²": 26.4}, "BEB_rate_coefficient_for_Maxwellian_electrons_m³_per_s": {"kT = 2 eV": 1.7e-15, "kT = 3 eV": 9.2e-15, "kT = 5 eV": 4.6e-14, "kT = 10 eV": 2e-13}, "agreement": "Its first level, at 6.14 eV, is 2% above ωB97M-V's vertical ionisation energy. Its peak is 14% above that on Hartree–Fock's levels, and its rate at kT = 3 eV is 25% above theirs."}, "in_ωB97M-V": {"dipole_moment_D": 3.31, "mean_polarisability_Å³": 20.6}, "atoms_in_ωB97X-D3(BJ)_Å": "Zr 0.000 0.000 0.000; Cl -1.951 -0.796 1.132; C 2.189 2.258 0.237; N 0.994 1.600 0.720; C 0.450 2.217 1.920; H 1.996 3.317 -0.020; H 2.999 2.237 0.991; H 2.568 1.760 -0.670; H -0.459 1.685 2.253; H 1.173 2.190 2.757; H 0.169 3.273 1.745; C 1.783 -0.656 -2.518; N 0.642 -0.931 -1.670; C -0.146 -2.066 -2.125; H 2.350 0.209 -2.140; H 2.477 -1.518 -2.557; H 1.474 -0.425 -3.555; H 0.452 -2.996 -2.144; H -1.004 -2.238 -1.452; H -0.552 -1.899 -3.141", "run_times": ["ωB97X-D3(BJ) relaxations of a neutral species, with its vibrations, and its single points in four functionals and with spin–orbit coupling, and its ions at that structure, its Hartree–Fock orbitals and its dipole in small fields, in PySCF (20 atoms): 1,619 s on 8 vCPUs (AMD EPYC).", "ωB97X-D3(BJ) single points of a neutral and its cation, with the neutral's Hartree–Fock orbitals and G0W0 levels, in PySCF (20 atoms): 298 s on 8 vCPUs (Intel Xeon)."]}